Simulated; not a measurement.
{"material": "amorphous SiO₂/largely crystalline HfO₂ with an oxide layer of 75% Th and 25% Al", "family": "dipole layers between amorphous silica and largely crystalline hafnia", "design": {"dopant": "Th", "codopant": "Al", "share": 25}, "added_cations_1e14_per_cm2": {"Al": 1.81, "Th": 5.44}, "method": "Learned potentials made this structure. NEP89 quenched the two films, and PET-MAD relaxed them, and then, with every mass set to 25 u, melted the middle of the stack at 5000 K, held it at 3200 K for 4.5 ps, cooled it to 1400 K in 9 ps and then to 100 K, and relaxed it. r²SCAN at 500 eV (PAW, Γ point, dipole correction) then relaxed it for up to 12 steps, towards 0.12 eV/Å. Atoms tagged 0 stayed where the potentials put them, and those tagged 2 moved as one body. The undoped stacks' and crystalline oxides' values were calculated beforehand in the DFT code, with the same PAW files. A threshold shift is the vacuum step of a blank, which is the same stack with a layer of HfO₂, less this stack's.", "check_against_measurements": "This method missed its check: for six elements, differences between mean shifts were 0.32 V off, where 0.25 was allowed and predicting no change gives 0.44. That supports a large change's direction, and not its size. The other quantities are unchecked. Measured with Al alone, in other stacks: +40 mV for each 10¹⁴/cm² (Suarez-Segovia et al., IEEE Electron Device Letters), and +0.12 V for 0.56 nm of its oxide (Zheng et al., IEEE Transactions on Electron Devices, 2022). No measured shift was compared for Th.", "limits": "There is no silicon channel, gate metal or fixed charge, and the layer was put at the interface by hand. The potentials have no explicit long-range electrostatics. PET-MAD's energies favour large dipoles more than r²SCAN's do, so it probably exaggerates differences between layers. The slab's free faces can set its gap. The melt's height is fixed by an assumed volume for each oxide, which the added thickness mostly repeats.", "note": "This is one small glass. Its step scatters from glass to glass by 0.6 to 1.2 V, depending on the layer, so only the mean of many is a prediction. A state's shares are as the DFT code divides it among the atoms, and another division would give other shares.", "zero_of_the_shifts": "The blank only adds HfO₂ to HfO₂, which should shift nothing, yet its vacuum step lies 0.26 ± 0.05 V from that of the stack with no layer, for an unknown cause. So the zero of these shifts is unsure by about that much, and those from the blank were mostly more negative than the measured ones. This layer's mean shift is negative from the blank and positive from the stack with no layer, so the calculation doesn't show which way it moves a threshold.", "threshold_shift_of_all_cells_V": {"mean": -0.252, "standard_error": 0.064, "cells": 127, "mean_from_the_stack_with_no_layer": 0.019}, "r2SCAN": {"vacuum_step_hafnia_less_silica_eV": -1.649, "slab_gap_eV": 4.097, "highest_filled_state_shares": {"O": 0.93, "Si": 0.01, "Hf": 0.01, "Th": 0.04, "Al": 0.01}, "lowest_empty_state_shares": {"O": 0.4, "Si": 0.0, "Hf": 0.6, "Th": 0.0, "Al": 0.0}, "threshold_shift_V": -0.257, "largest_force_left_eV_per_angstrom": 0.285, "dopants": {"Al": {"effective_coordination_number": 4.05, "oxygen_bond_angstrom": 1.779, "share_of_its_oxygens_on_Si": 0.38, "share_of_its_oxygens_on_Hf": 0.25}, "Th": {"effective_coordination_number": 5.6, "oxygen_bond_angstrom": 2.345, "share_of_its_oxygens_on_Si": 0.48, "share_of_its_oxygens_on_Hf": 0.48}}, "Si_O_Si_bridges": 41, "oxygens_on_one_Si": 14, "O_O_bonds": 0}, "structure_from_the_learned_potentials": {"cell_angstrom": [10.5, 10.5, 30.0], "elements": "O O O O O Si O Si O O O O Si O Si O Si O Si O O O O Si O Si Si Si O Si O O O Si O Si Si O Si Si O O Si O O Si O Si O O O O O O O Si Si O O O O Si O O O O O O Si O O Si O Hf O O O O Hf Hf O O Hf O O Hf O O Hf O Hf O O O O O Hf O Hf O O O O O O O Hf O O O Hf Hf Hf O O Hf O Hf Hf O O O Hf Hf Hf O O O O O O Hf Hf Hf O O Hf O O O O O O Hf Th O O O Th O Al O Th Al O O O O O Th O O O O Th Th O", "tags": "00010111010101100110000000010110111000000010110111001100010111111011110112222121121122112121222212112222122121122112121222111122211211121111121211111111111111111111111", "positions_angstrom": [[1.98, 3.914, 8.25], [7.871, 2.614, 8.368], [5.545, 5.747, 6.872], [4.687, 7.496, 10.272], [4.013, 0.08, 6.292], [0.823, 1.032, 12.568], [3.314, 3.25, 10.834], [1.253, 5.924, 11.57], [9.98, 6.447, 5.49], [10.222, 6.181, 11.974], [4.756, 4.007, 8.639], [4.705, 0.224, 12.441], [0.583, 4.335, 8.979], [6.321, 9.606, 10.595], [3.448, 8.06, 11.177], [0.914, 9.46, 9.229], [7.845, 2.907, 6.753], [7.198, 0.658, 12.251], [2.09, 10.409, 9.832], [8.814, 4.104, 6.232], [8.344, 1.584, 5.917], [6.611, 7.559, 8.549], [1.002, 4.284, 5.836], [5.262, 9.753, 6.908], [1.362, 9.98, 6.716], [8.335, 0.04, 6.44], [10.143, 5.045, 6.33], [1.198, 6.569, 15.702], [5.351, 8.254, 6.284], [6.453, 4.444, 12.559], [1.444, 0.439, 13.945], [2.798, 0.661, 8.543], [5.693, 4.352, 11.096], [4.767, 9.397, 13.418], [0.226, 2.301, 18.876], [9.176, 7.733, 6.128], [5.084, 4.227, 7.07], [10.095, 8.07, 7.425], [2.203, 3.553, 6.662], [0.196, 9.522, 7.781], [6.27, 3.27, 6.502], [4.989, 9.603, 8.495], [5.856, 0.58, 11.342], [9.394, 0.018, 7.695], [8.455, 2.521, 11.036], [4.81, 3.352, 10.171], [2.123, 1.965, 6.357], [2.576, 3.445, 12.275], [6.285, 8.808, 13.572], [8.701, 4.857, 9.987], [6.756, 10.362, 6.779], [8.835, 9.25, 5.511], [2.062, 7.252, 11.173], [3.918, 8.204, 12.7], [10.26, 2.956, 9.152], [2.582, 0.539, 6.944], [6.294, 7.138, 7.002], [3.22, 9.484, 10.488], [7.734, 7.048, 6.321], [7.816, 5.343, 12.417], [10.464, 10.334, 18.564], [8.75, 5.93, 11.232], [8.29, 7.425, 10.851], [2.222, 5.048, 12.56], [0.931, 8.177, 15.884], [10.331, 5.324, 7.933], [5.439, 1.805, 10.358], [1.122, 5.004, 10.29], [8.73, 3.204, 9.663], [1.187, 2.652, 12.51], [3.7, 4.014, 6.254], [5.682, 8.526, 9.488], [10.493, 7.642, 18.826], [1.826, 7.407, 22.982], [5.324, 0.724, 24.51], [0.076, 1.037, 22.684], [5.323, 3.531, 24.448], [2.542, 6.606, 14.759], [8.827, 2.157, 22.977], [5.311, 1.349, 18.591], [8.008, 5.235, 19.938], [1.824, 0.724, 24.505], [3.643, 3.558, 20.39], [7.465, 7.931, 18.656], [5.327, 8.784, 24.456], [5.327, 7.408, 22.987], [7.075, 2.51, 18.798], [1.791, 10.092, 20.39], [3.577, 10.073, 24.082], [1.928, 6.17, 17.127], [0.078, 10.075, 24.08], [5.166, 4.727, 20.041], [3.575, 1.038, 22.69], [8.826, 5.972, 24.507], [5.321, 5.97, 24.51], [7.08, 8.816, 22.505], [1.869, 0.95, 18.93], [0.076, 6.29, 22.688], [8.841, 1.267, 19.006], [5.388, 8.091, 20.821], [1.824, 5.971, 24.503], [3.575, 6.291, 22.687], [1.822, 3.531, 24.443], [7.075, 6.292, 22.695], [10.438, 5.06, 18.896], [3.569, 3.561, 22.493], [0.073, 4.82, 24.072], [3.446, 2.369, 18.744], [0.075, 8.811, 22.502], [8.892, 2.602, 20.728], [0.247, 3.639, 20.347], [3.572, 4.821, 24.074], [5.324, 2.157, 22.981], [6.97, 10.422, 18.762], [1.034, 2.148, 16.041], [7.077, 10.074, 24.086], [5.287, 2.237, 20.83], [1.824, 2.156, 22.974], [7.246, 8.907, 20.412], [1.829, 8.782, 24.451], [8.824, 3.533, 24.446], [0.071, 3.562, 22.489], [1.61, 6.412, 19.069], [3.892, 5.086, 14.652], [0.002, 9.04, 20.317], [8.832, 10.275, 20.513], [7.074, 3.565, 22.495], [7.076, 1.042, 22.696], [8.827, 8.783, 24.459], [8.734, 7.882, 13.912], [3.274, 7.681, 18.729], [7.074, 4.822, 24.079], [6.87, 3.749, 20.383], [3.53, 8.816, 20.364], [8.83, 7.712, 20.869], [8.83, 0.725, 24.507], [8.805, 6.375, 18.605], [1.82, 2.336, 20.851], [3.672, 3.753, 16.005], [2.058, 4.839, 20.257], [9.74, 0.58, 12.537], [3.584, 8.815, 22.5], [1.752, 7.606, 20.84], [8.827, 7.41, 22.987], [8.345, 9.123, 12.271], [8.552, 9.123, 16.364], [4.908, 6.437, 15.822], [5.642, 5.377, 13.63], [3.234, 1.65, 15.418], [4.007, 9.764, 14.789], [8.256, 2.076, 12.714], [8.996, 1.446, 16.988], [3.648, 8.197, 16.48], [7.215, 9.236, 17.451], [9.17, 2.591, 14.166], [2.259, 0.019, 17.138], [3.592, 3.194, 13.506], [6.784, 3.019, 13.147], [8.219, 5.822, 16.79], [9.77, 3.454, 15.951], [1.457, 0.658, 11.094], [0.134, 5.455, 15.298], [5.017, 1.182, 16.726], [4.157, 10.353, 19.299], [7.108, 7.097, 15.172], [0.014, 10.27, 16.117], [5.875, 8.651, 16.546]]}, "structure_after_r2SCAN": {"cell_angstrom": [10.5, 10.5, 30.0], "elements": "O O O O O Si O Si O O O O Si O Si O Si O Si O O O O Si O Si Si Si O Si O O O Si O Si Si O Si Si O O Si O O Si O Si O O O O O O O Si Si O O O O Si O O O O O O Si O O Si O Hf O O O O Hf Hf O O Hf O O Hf O O Hf O Hf O O O O O Hf O Hf O O O O O O O Hf O O O Hf Hf Hf O O Hf O Hf Hf O O O Hf Hf Hf O O O O O O Hf Hf Hf O O Hf O O O O O O Hf Th O O O Th O Al O Th Al O O O O O Th O O O O Th Th O", "tags": "00010111010101100110000000010110111000000010110111001100010111111011110112222121121122112121222212112222122121122112121222111122211211121111121211111111111111111111111", "positions_angstrom": [[1.98, 3.914, 8.25], [7.871, 2.614, 8.368], [5.545, 5.747, 6.872], [4.726, 7.525, 10.338], [4.013, 0.08, 6.292], [0.772, 1.114, 12.485], [3.289, 3.164, 10.709], [1.22, 5.949, 11.552], [9.98, 6.447, 5.49], [10.189, 6.126, 11.993], [4.756, 4.007, 8.639], [4.662, 0.303, 12.217], [0.583, 4.335, 8.979], [6.393, 9.632, 10.538], [3.426, 8.078, 11.165], [0.914, 9.46, 9.229], [7.845, 2.907, 6.753], [7.187, 0.715, 12.237], [2.089, 10.407, 9.815], [8.814, 4.104, 6.232], [8.344, 1.584, 5.917], [6.611, 7.559, 8.549], [1.002, 4.284, 5.836], [5.262, 9.753, 6.908], [1.362, 9.98, 6.716], [8.335, 0.04, 6.44], [10.143, 5.045, 6.33], [0.793, 6.927, 15.309], [5.351, 8.254, 6.284], [6.373, 4.467, 12.575], [1.412, 0.708, 13.912], [2.798, 0.661, 8.543], [5.626, 4.302, 11.123], [4.665, 9.583, 13.303], [-0.239, 2.773, 18.552], [9.176, 7.733, 6.128], [5.084, 4.227, 7.07], [10.095, 8.07, 7.425], [2.203, 3.553, 6.662], [0.196, 9.522, 7.781], [6.27, 3.27, 6.502], [4.989, 9.603, 8.495], [5.914, 0.616, 11.241], [9.394, 0.018, 7.695], [8.522, 2.533, 11.084], [4.812, 3.322, 10.13], [2.123, 1.965, 6.357], [2.556, 3.408, 12.129], [6.138, 8.932, 13.503], [8.673, 4.847, 9.984], [6.756, 10.362, 6.779], [8.835, 9.25, 5.511], [2.043, 7.263, 11.149], [3.802, 8.324, 12.703], [10.26, 2.956, 9.152], [2.582, 0.539, 6.944], [6.294, 7.138, 7.002], [3.214, 9.465, 10.421], [7.734, 7.048, 6.321], [7.698, 5.393, 12.362], [10.088, 10.719, 18.236], [8.708, 5.933, 11.223], [8.313, 7.435, 10.812], [2.262, 5.032, 12.456], [0.422, 8.518, 15.35], [10.331, 5.324, 7.933], [5.526, 1.82, 10.229], [1.115, 5.024, 10.277], [8.731, 3.197, 9.679], [1.092, 2.735, 12.315], [3.7, 4.014, 6.254], [5.696, 8.532, 9.488], [10.2, 8.005, 18.522], [1.497, 7.783, 22.657], [4.995, 1.1, 24.184], [-0.253, 1.413, 22.358], [4.994, 3.907, 24.122], [2.073, 6.826, 14.3], [8.498, 2.533, 22.652], [5.054, 1.677, 18.375], [8.102, 5.348, 19.836], [1.495, 1.1, 24.18], [3.286, 3.895, 20.056], [7.261, 8.276, 18.294], [4.999, 9.16, 24.13], [4.998, 7.784, 22.661], [6.772, 2.872, 18.558], [1.532, 10.46, 19.891], [3.248, 10.448, 23.756], [1.604, 6.762, 16.754], [-0.251, 10.45, 23.754], [4.868, 5.054, 19.677], [3.247, 1.414, 22.364], [8.498, 6.347, 24.182], [4.992, 6.346, 24.184], [6.751, 9.192, 22.179], [1.392, 1.4, 18.415], [-0.253, 6.666, 22.362], [8.472, 1.575, 18.775], [5.096, 8.323, 20.542], [1.496, 6.346, 24.178], [3.247, 6.667, 22.362], [1.493, 3.907, 24.117], [6.746, 6.668, 22.369], [10.234, 5.419, 18.415], [3.24, 3.936, 22.167], [-0.256, 5.196, 23.746], [3.137, 2.609, 18.452], [-0.253, 9.187, 22.176], [8.558, 2.832, 20.5], [-0.176, 4.08, 20.025], [3.243, 5.197, 23.748], [4.996, 2.532, 22.655], [6.732, 10.753, 18.448], [0.834, 2.213, 16.303], [6.748, 10.45, 23.76], [4.973, 2.615, 20.528], [1.496, 2.532, 22.648], [6.921, 9.213, 20.064], [1.5, 9.158, 24.126], [8.496, 3.908, 24.121], [-0.258, 3.938, 22.164], [1.334, 6.799, 18.732], [3.495, 5.343, 14.357], [-0.263, 9.42, 19.985], [8.519, 10.556, 20.247], [6.745, 3.941, 22.169], [6.747, 1.418, 22.37], [8.499, 9.159, 24.134], [8.41, 7.712, 13.847], [3.036, 7.958, 18.475], [6.745, 5.197, 23.753], [6.56, 4.124, 20.09], [3.254, 9.16, 20.051], [8.493, 7.994, 20.526], [8.502, 1.101, 24.181], [8.558, 6.685, 18.454], [1.424, 2.758, 20.514], [2.944, 4.122, 15.698], [1.747, 5.206, 19.905], [9.75, 0.507, 12.556], [3.256, 9.19, 22.174], [1.41, 7.978, 20.522], [8.498, 7.786, 22.662], [8.249, 9.089, 12.295], [8.165, 9.622, 15.949], [4.446, 6.693, 15.523], [5.474, 5.383, 13.591], [3.021, 1.897, 15.304], [3.888, 10.105, 14.603], [8.25, 2.116, 12.775], [8.595, 1.851, 16.78], [3.287, 8.552, 16.243], [6.892, 9.587, 17.098], [9.246, 2.434, 14.244], [2.106, 0.123, 16.928], [3.563, 3.149, 13.352], [6.834, 3.106, 13.231], [7.882, 5.953, 16.742], [9.584, 3.733, 16.01], [1.472, 0.655, 11.085], [-0.203, 5.678, 15.16], [4.873, 1.58, 16.485], [4.193, 10.562, 19.099], [6.704, 7.134, 15.071], [-0.392, 10.657, 15.718], [5.536, 8.819, 16.376]]}, "run_times": ["melt and quench of 2 cells with the learned potential PET-MAD, 64 runs (167 atoms): 3,600 to 5,682 s each on 4 vCPUs (AMD EPYC).", "r²SCAN relaxation, 127 runs (167 atoms): 162 to 1,112 s each on 16 vCPUs (AMD EPYC, Intel Xeon).", "HSE06 single point, 4 runs (167 atoms): 688 to 862 s each on 16 vCPUs (AMD EPYC, Intel Xeon)."]}